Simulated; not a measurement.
{"series": "On HfF₄(-111), a reagent hands one Cl to one Hf atom, and leaves with one of the surface's halogen atoms", "what_changes": "the reagent", "about": "These values are gathered from the members' own records, and the series may have further members that aren't given here. A pair of members is compared in the methods that have both. The methods disagree on it if two put it in opposite orders, each by more than any stated margin, and it's otherwise too close to tell if one is within that margin. Signs are counted likewise. A percentage is null where the mean size is within the margin. Agreement between methods doesn't show that they're right.", "quantities": [{"quantity": "the barrier from the lowest earlier minimum on the surface to the saddle, in eV", "methods_and_checks": ["A model of a step in thermal atomic layer etching. Materials and reagents are varied systematically, so this pair needn't be a known or workable etch. A star marks what is bound to the surface. Each gas is the one written molecule, though some would condense or form dimers, as those of Al and Ga do strongly. Plane-wave PAW DFT on slabs in the DFT code, with no zero-point terms. A learned potential proposed the structures, r²SCAN+rVV10 converged them, and any other method is a single point on those. This sort missed our check against the temperatures at which chlorosilanes begin to exchange Cl for F on fluoride powders, which tests only an order. Over 14 cases, the path's highest point over the free reagent in r²SCAN+rVV10 put 16 of 22 like pairs (73%) in the measured order, where the mark was 75% and chance gives 50%. No other reagent or sort of surface was tested. Si(CH₃)₄, which doesn't react, lay above SiCl₄ on 5 of the 5 fluorides that have both values, where the mark was 5 of 6. No single step's measured barrier was found. RPBE has no dispersion term, so can put a state that dispersion binds, as it does a large adsorbed molecule, far too high. The methods' agreement is therefore also counted without it. A search with twice the effort and another seed led DFT to a highest saddle or a product over 0.1 eV lower in 8 of 28 repeated cases (by up to 1.19 eV), and to another sort of outcome in 3. On bare oxides alone, it found a lower one in 4 of 7. "], "members": [{"member": "AlCl(CH₃)₂", "note": "F* + AlCl(CH₃)₂ → Cl* + AlF(CH₃)₂. Al goes to a terminal F of the same Hf atom. The Al–F bond is already made at the path's start, and its forming may have a barrier. In r²SCAN+rVV10 this path's own products lie 1.6 eV above the saddle.", "r²SCAN+rVV10": 0.13, "HSE06-D3(BJ)": 0.2, "rev-vdW-DF2": 0.19, "RPBE": 0.38, "ωB97M-V": 0.12}, {"member": "HCl", "note": "F* + HCl → Cl* + HF. H goes to a terminal F of the same Hf atom. In r²SCAN+rVV10 this path's own products lie 0.3 eV above the saddle. Its own record lists a doubt. It counts from the gas bound at another site.", "r²SCAN+rVV10": 0.41, "HSE06-D3(BJ)": 0.43, "rev-vdW-DF2": 0.35, "RPBE": -0.01, "ωB97M-V": 0.52}, {"member": "SiCl₂(CH₃)₂", "note": "F* + SiCl₂(CH₃)₂ → Cl* + SiFCl(CH₃)₂. Si goes to a terminal F of the same Hf atom.", "r²SCAN+rVV10": 0.51, "HSE06-D3(BJ)": 0.54, "rev-vdW-DF2": 0.51, "RPBE": 0.59, "ωB97M-V": 0.49}], "agreement": {"margin": 0.03, "all methods but RPBE": {"on_each_member's_sign": {"agree": 3, "disagree": 0}, "on_each_pair's_order": {"agree": 2, "disagree": 0, "too_close_to_tell": 1}}, "all methods": {"on_each_member's_sign": {"agree": 2, "disagree": 0, "too_close_to_tell": 1}, "on_each_pair's_order": {"agree": 1, "disagree": 1, "too_close_to_tell": 1}}, "HSE06-D3(BJ) against r²SCAN+rVV10": {"on_each_member's_sign": {"agree": 3, "disagree": 0}, "on_each_pair's_order": {"agree": 3, "disagree": 0}, "mean_difference": 0.04, "mean_absolute_difference_as_percent_of_the_mean_size": 11.4, "mean_absolute_difference_in_changes_between_members_as_percent_of_their_mean_size": 13.2}, "rev-vdW-DF2 against r²SCAN+rVV10": {"on_each_member's_sign": {"agree": 3, "disagree": 0}, "on_each_pair's_order": {"agree": 3, "disagree": 0}, "mean_difference": 0.0, "mean_absolute_difference_as_percent_of_the_mean_size": 11.4, "mean_absolute_difference_in_changes_between_members_as_percent_of_their_mean_size": 31.6}, "ωB97M-V against r²SCAN+rVV10": {"on_each_member's_sign": {"agree": 3, "disagree": 0}, "on_each_pair's_order": {"agree": 2, "disagree": 0, "too_close_to_tell": 1}, "mean_difference": 0.0267, "mean_absolute_difference_as_percent_of_the_mean_size": 13.3, "mean_absolute_difference_in_changes_between_members_as_percent_of_their_mean_size": 34.2}, "RPBE against r²SCAN+rVV10": {"on_each_member's_sign": {"agree": 2, "disagree": 0, "too_close_to_tell": 1}, "on_each_pair's_order": {"agree": 2, "disagree": 1}, "mean_difference": -0.03, "mean_absolute_difference_as_percent_of_the_mean_size": 71.4, "mean_absolute_difference_in_changes_between_members_as_percent_of_their_mean_size": 176.3}}}, {"quantity": "the largest rise on the whole way from the reactants to the products, any desorption included, in eV", "methods_and_checks": ["A model of a step in thermal atomic layer etching. Materials and reagents are varied systematically, so this pair needn't be a known or workable etch. A star marks what is bound to the surface. Each gas is the one written molecule, though some would condense or form dimers, as those of Al and Ga do strongly. Plane-wave PAW DFT on slabs in the DFT code, with no zero-point terms. A learned potential proposed the structures, r²SCAN+rVV10 converged them, and any other method is a single point on those. This sort missed our check against the temperatures at which chlorosilanes begin to exchange Cl for F on fluoride powders, which tests only an order. Over 14 cases, the path's highest point over the free reagent in r²SCAN+rVV10 put 16 of 22 like pairs (73%) in the measured order, where the mark was 75% and chance gives 50%. No other reagent or sort of surface was tested. Si(CH₃)₄, which doesn't react, lay above SiCl₄ on 5 of the 5 fluorides that have both values, where the mark was 5 of 6. No single step's measured barrier was found. RPBE has no dispersion term, so can put a state that dispersion binds, as it does a large adsorbed molecule, far too high. The methods' agreement is therefore also counted without it. A search with twice the effort and another seed led DFT to a highest saddle or a product over 0.1 eV lower in 8 of 28 repeated cases (by up to 1.19 eV), and to another sort of outcome in 3. On bare oxides alone, it found a lower one in 4 of 7. "], "members": [{"member": "AlCl(CH₃)₂", "note": "F* + AlCl(CH₃)₂ → Cl* + AlF(CH₃)₂. Al goes to a terminal F of the same Hf atom. The Al–F bond is already made at the path's start, and its forming may have a barrier. In r²SCAN+rVV10 this path's own products lie 1.6 eV above the saddle. In r²SCAN+rVV10 it is the leaving molecule's desorption (with any later settling of the surface), after the exchange, from the most strongly bound state that a separate search found, into which no path was calculated. Along the path alone it's 1.74 eV.", "r²SCAN+rVV10": 1.84, "HSE06-D3(BJ)": 1.72, "rev-vdW-DF2": 1.51, "RPBE": 0.79, "ωB97M-V": 1.78}, {"member": "HCl", "note": "F* + HCl → Cl* + HF. H goes to a terminal F of the same Hf atom. In r²SCAN+rVV10 this path's own products lie 0.3 eV above the saddle. In r²SCAN+rVV10 it is the leaving molecule's desorption (with any later settling of the surface), after the exchange, from the most strongly bound state that a separate search found, into which no path was calculated. Along the path alone it's 0.74 eV. Its own record lists a doubt.", "r²SCAN+rVV10": 0.85, "HSE06-D3(BJ)": 0.68, "rev-vdW-DF2": 0.64, "RPBE": 0.47, "ωB97M-V": 0.73}, {"member": "SiCl₂(CH₃)₂", "note": "F* + SiCl₂(CH₃)₂ → Cl* + SiFCl(CH₃)₂. Si goes to a terminal F of the same Hf atom. In r²SCAN+rVV10 it is the leaving molecule's desorption (with any later settling of the surface), after the exchange, from the most strongly bound state that a separate search found, into which no path was calculated. Along the path alone it's 0.51 eV.", "r²SCAN+rVV10": 0.75, "HSE06-D3(BJ)": 0.71, "rev-vdW-DF2": 0.56, "RPBE": 1.41, "ωB97M-V": 0.76}], "agreement": {"margin": 0.03, "all methods but RPBE": {"on_each_member's_sign": {"agree": 3, "disagree": 0}, "on_each_pair's_order": {"agree": 2, "disagree": 0, "too_close_to_tell": 1}}, "all methods": {"on_each_member's_sign": {"agree": 3, "disagree": 0}, "on_each_pair's_order": {"agree": 1, "disagree": 2}}, "HSE06-D3(BJ) against r²SCAN+rVV10": {"on_each_member's_sign": {"agree": 3, "disagree": 0}, "on_each_pair's_order": {"agree": 2, "disagree": 0, "too_close_to_tell": 1}, "mean_difference": -0.11, "mean_absolute_difference_as_percent_of_the_mean_size": 9.6, "mean_absolute_difference_in_changes_between_members_as_percent_of_their_mean_size": 11.9}, "rev-vdW-DF2 against r²SCAN+rVV10": {"on_each_member's_sign": {"agree": 3, "disagree": 0}, "on_each_pair's_order": {"agree": 3, "disagree": 0}, "mean_difference": -0.243, "mean_absolute_difference_as_percent_of_the_mean_size": 21.2, "mean_absolute_difference_in_changes_between_members_as_percent_of_their_mean_size": 12.8}, "ωB97M-V against r²SCAN+rVV10": {"on_each_member's_sign": {"agree": 3, "disagree": 0}, "on_each_pair's_order": {"agree": 2, "disagree": 0, "too_close_to_tell": 1}, "mean_difference": -0.0567, "mean_absolute_difference_as_percent_of_the_mean_size": 5.5, "mean_absolute_difference_in_changes_between_members_as_percent_of_their_mean_size": 11.9}, "RPBE against r²SCAN+rVV10": {"on_each_member's_sign": {"agree": 3, "disagree": 0}, "on_each_pair's_order": {"agree": 1, "disagree": 2}, "mean_difference": -0.257, "mean_absolute_difference_as_percent_of_the_mean_size": 60.8, "mean_absolute_difference_in_changes_between_members_as_percent_of_their_mean_size": 156.9}}}, {"quantity": "the saddle's energy from the gas, in eV", "methods_and_checks": ["A model of a step in thermal atomic layer etching. Materials and reagents are varied systematically, so this pair needn't be a known or workable etch. A star marks what is bound to the surface. Each gas is the one written molecule, though some would condense or form dimers, as those of Al and Ga do strongly. Plane-wave PAW DFT on slabs in the DFT code, with no zero-point terms. A learned potential proposed the structures, r²SCAN+rVV10 converged them, and any other method is a single point on those. This sort missed our check against the temperatures at which chlorosilanes begin to exchange Cl for F on fluoride powders, which tests only an order. Over 14 cases, the path's highest point over the free reagent in r²SCAN+rVV10 put 16 of 22 like pairs (73%) in the measured order, where the mark was 75% and chance gives 50%. No other reagent or sort of surface was tested. Si(CH₃)₄, which doesn't react, lay above SiCl₄ on 5 of the 5 fluorides that have both values, where the mark was 5 of 6. No single step's measured barrier was found. RPBE has no dispersion term, so can put a state that dispersion binds, as it does a large adsorbed molecule, far too high. The methods' agreement is therefore also counted without it. A search with twice the effort and another seed led DFT to a highest saddle or a product over 0.1 eV lower in 8 of 28 repeated cases (by up to 1.19 eV), and to another sort of outcome in 3. On bare oxides alone, it found a lower one in 4 of 7. "], "members": [{"member": "AlCl(CH₃)₂", "note": "F* + AlCl(CH₃)₂ → Cl* + AlF(CH₃)₂. Al goes to a terminal F of the same Hf atom. The Al–F bond is already made at the path's start, and its forming may have a barrier. In r²SCAN+rVV10 this path's own products lie 1.6 eV above the saddle.", "r²SCAN+rVV10": -1.61, "HSE06-D3(BJ)": -1.44, "rev-vdW-DF2": -1.18, "RPBE": 0.17, "ωB97M-V": -1.58}, {"member": "HCl", "note": "F* + HCl → Cl* + HF. H goes to a terminal F of the same Hf atom. In r²SCAN+rVV10 this path's own products lie 0.3 eV above the saddle. Its own record lists a doubt.", "r²SCAN+rVV10": -0.11, "HSE06-D3(BJ)": 0.01, "rev-vdW-DF2": 0.02, "RPBE": 0.45, "ωB97M-V": 0.05}, {"member": "SiCl₂(CH₃)₂", "note": "F* + SiCl₂(CH₃)₂ → Cl* + SiFCl(CH₃)₂. Si goes to a terminal F of the same Hf atom.", "r²SCAN+rVV10": -0.15, "HSE06-D3(BJ)": -0.05, "rev-vdW-DF2": 0.12, "RPBE": 1.41, "ωB97M-V": -0.15}], "agreement": {"margin": 0.03, "all methods but RPBE": {"on_each_member's_sign": {"agree": 1, "disagree": 2}, "on_each_pair's_order": {"agree": 2, "disagree": 1}}, "all methods": {"on_each_member's_sign": {"agree": 0, "disagree": 3}, "on_each_pair's_order": {"agree": 2, "disagree": 1}}, "HSE06-D3(BJ) against r²SCAN+rVV10": {"on_each_member's_sign": {"agree": 2, "disagree": 0, "too_close_to_tell": 1}, "on_each_pair's_order": {"agree": 3, "disagree": 0}, "mean_difference": 0.13, "mean_absolute_difference_as_percent_of_the_mean_size": 20.9, "mean_absolute_difference_in_changes_between_members_as_percent_of_their_mean_size": 4.7}, "rev-vdW-DF2 against r²SCAN+rVV10": {"on_each_member's_sign": {"agree": 1, "disagree": 1, "too_close_to_tell": 1}, "on_each_pair's_order": {"agree": 2, "disagree": 1}, "mean_difference": 0.277, "mean_absolute_difference_as_percent_of_the_mean_size": 44.4, "mean_absolute_difference_in_changes_between_members_as_percent_of_their_mean_size": 20.0}, "ωB97M-V against r²SCAN+rVV10": {"on_each_member's_sign": {"agree": 2, "disagree": 1}, "on_each_pair's_order": {"agree": 3, "disagree": 0}, "mean_difference": 0.0633, "mean_absolute_difference_as_percent_of_the_mean_size": 10.2, "mean_absolute_difference_in_changes_between_members_as_percent_of_their_mean_size": 10.7}, "RPBE against r²SCAN+rVV10": {"on_each_member's_sign": {"agree": 0, "disagree": 3}, "on_each_pair's_order": {"agree": 2, "disagree": 1}, "mean_difference": 1.3, "mean_absolute_difference_as_percent_of_the_mean_size": 208.6, "mean_absolute_difference_in_changes_between_members_as_percent_of_their_mean_size": 81.3}}}, {"quantity": "the adsorption energy, in eV", "methods_and_checks": ["A model of a step in thermal atomic layer etching. Materials and reagents are varied systematically, so this pair needn't be a known or workable etch. A star marks what is bound to the surface. Each gas is the one written molecule, though some would condense or form dimers, as those of Al and Ga do strongly. Plane-wave PAW DFT on slabs in the DFT code, with no zero-point terms. A learned potential proposed the structures, r²SCAN+rVV10 converged them, and any other method is a single point on those. This sort missed our check against the temperatures at which chlorosilanes begin to exchange Cl for F on fluoride powders, which tests only an order. Over 14 cases, the path's highest point over the free reagent in r²SCAN+rVV10 put 16 of 22 like pairs (73%) in the measured order, where the mark was 75% and chance gives 50%. No other reagent or sort of surface was tested. Si(CH₃)₄, which doesn't react, lay above SiCl₄ on 5 of the 5 fluorides that have both values, where the mark was 5 of 6. No single step's measured barrier was found. RPBE has no dispersion term, so can put a state that dispersion binds, as it does a large adsorbed molecule, far too high. The methods' agreement is therefore also counted without it. A search with twice the effort and another seed led DFT to a highest saddle or a product over 0.1 eV lower in 8 of 28 repeated cases (by up to 1.19 eV), and to another sort of outcome in 3. On bare oxides alone, it found a lower one in 4 of 7. "], "members": [{"member": "AlCl(CH₃)₂", "note": "F* + AlCl(CH₃)₂ → Cl* + AlF(CH₃)₂. The gas is bound as an adduct, by its Al to the surface's F.", "r²SCAN+rVV10": -1.75, "HSE06-D3(BJ)": -1.64, "rev-vdW-DF2": -1.37, "RPBE": -0.21, "ωB97M-V": -1.7}, {"member": "HCl", "note": "F* + HCl → Cl* + HF. Its own record lists a doubt.", "r²SCAN+rVV10": -0.52, "HSE06-D3(BJ)": -0.42, "rev-vdW-DF2": -0.33, "RPBE": 0.47, "ωB97M-V": -0.47}, {"member": "SiCl₂(CH₃)₂", "note": "F* + SiCl₂(CH₃)₂ → Cl* + SiFCl(CH₃)₂.", "r²SCAN+rVV10": -0.66, "HSE06-D3(BJ)": -0.59, "rev-vdW-DF2": -0.39, "RPBE": 0.82, "ωB97M-V": -0.64}], "agreement": {"margin": 0.03, "all methods but RPBE": {"on_each_member's_sign": {"agree": 3, "disagree": 0}, "on_each_pair's_order": {"agree": 3, "disagree": 0}}, "all methods": {"on_each_member's_sign": {"agree": 1, "disagree": 2}, "on_each_pair's_order": {"agree": 2, "disagree": 1}}, "HSE06-D3(BJ) against r²SCAN+rVV10": {"on_each_member's_sign": {"agree": 3, "disagree": 0}, "on_each_pair's_order": {"agree": 3, "disagree": 0}, "mean_difference": 0.0933, "mean_absolute_difference_as_percent_of_the_mean_size": 9.6, "mean_absolute_difference_in_changes_between_members_as_percent_of_their_mean_size": 3.3}, "rev-vdW-DF2 against r²SCAN+rVV10": {"on_each_member's_sign": {"agree": 3, "disagree": 0}, "on_each_pair's_order": {"agree": 3, "disagree": 0}, "mean_difference": 0.28, "mean_absolute_difference_as_percent_of_the_mean_size": 28.7, "mean_absolute_difference_in_changes_between_members_as_percent_of_their_mean_size": 15.4}, "ωB97M-V against r²SCAN+rVV10": {"on_each_member's_sign": {"agree": 3, "disagree": 0}, "on_each_pair's_order": {"agree": 3, "disagree": 0}, "mean_difference": 0.04, "mean_absolute_difference_as_percent_of_the_mean_size": 4.1, "mean_absolute_difference_in_changes_between_members_as_percent_of_their_mean_size": 2.4}, "RPBE against r²SCAN+rVV10": {"on_each_member's_sign": {"agree": 1, "disagree": 2}, "on_each_pair's_order": {"agree": 2, "disagree": 1}, "mean_difference": 1.34, "mean_absolute_difference_as_percent_of_the_mean_size": 136.9, "mean_absolute_difference_in_changes_between_members_as_percent_of_their_mean_size": 44.7}}}, {"quantity": "the reaction energy, in eV", "methods_and_checks": ["A model of a step in thermal atomic layer etching. Materials and reagents are varied systematically, so this pair needn't be a known or workable etch. A star marks what is bound to the surface. Each gas is the one written molecule, though some would condense or form dimers, as those of Al and Ga do strongly. Plane-wave PAW DFT on slabs in the DFT code, with no zero-point terms. A learned potential proposed the structures, r²SCAN+rVV10 converged them, and any other method is a single point on those. This sort missed our check against the temperatures at which chlorosilanes begin to exchange Cl for F on fluoride powders, which tests only an order. Over 14 cases, the path's highest point over the free reagent in r²SCAN+rVV10 put 16 of 22 like pairs (73%) in the measured order, where the mark was 75% and chance gives 50%. No other reagent or sort of surface was tested. Si(CH₃)₄, which doesn't react, lay above SiCl₄ on 5 of the 5 fluorides that have both values, where the mark was 5 of 6. No single step's measured barrier was found. RPBE has no dispersion term, so can put a state that dispersion binds, as it does a large adsorbed molecule, far too high. The methods' agreement is therefore also counted without it. A search with twice the effort and another seed led DFT to a highest saddle or a product over 0.1 eV lower in 8 of 28 repeated cases (by up to 1.19 eV), and to another sort of outcome in 3. On bare oxides alone, it found a lower one in 4 of 7. "], "members": [{"member": "AlCl(CH₃)₂", "note": "F* + AlCl(CH₃)₂ → Cl* + AlF(CH₃)₂.", "r²SCAN+rVV10": -0.01, "HSE06-D3(BJ)": -0.03, "rev-vdW-DF2": -0.01, "RPBE": 0.11, "ωB97M-V": -0.02}, {"member": "HCl", "note": "F* + HCl → Cl* + HF. Its own record lists a doubt.", "r²SCAN+rVV10": 0.22, "HSE06-D3(BJ)": 0.13, "rev-vdW-DF2": 0.24, "RPBE": 0.3, "ωB97M-V": 0.21}, {"member": "SiCl₂(CH₃)₂", "note": "F* + SiCl₂(CH₃)₂ → Cl* + SiFCl(CH₃)₂.", "r²SCAN+rVV10": -0.26, "HSE06-D3(BJ)": -0.26, "rev-vdW-DF2": -0.2, "RPBE": -0.09, "ωB97M-V": -0.26}], "agreement": {"margin": 0.03, "all methods but RPBE": {"on_each_member's_sign": {"agree": 2, "disagree": 0, "too_close_to_tell": 1}, "on_each_pair's_order": {"agree": 3, "disagree": 0}}, "all methods": {"on_each_member's_sign": {"agree": 2, "disagree": 0, "too_close_to_tell": 1}, "on_each_pair's_order": {"agree": 3, "disagree": 0}}, "HSE06-D3(BJ) against r²SCAN+rVV10": {"on_each_member's_sign": {"agree": 2, "disagree": 0, "too_close_to_tell": 1}, "on_each_pair's_order": {"agree": 3, "disagree": 0}, "mean_difference": -0.0367, "mean_absolute_difference_as_percent_of_the_mean_size": 22.4, "mean_absolute_difference_in_changes_between_members_as_percent_of_their_mean_size": 18.8}, "rev-vdW-DF2 against r²SCAN+rVV10": {"on_each_member's_sign": {"agree": 2, "disagree": 0, "too_close_to_tell": 1}, "on_each_pair's_order": {"agree": 3, "disagree": 0}, "mean_difference": 0.0267, "mean_absolute_difference_as_percent_of_the_mean_size": 16.3, "mean_absolute_difference_in_changes_between_members_as_percent_of_their_mean_size": 12.5}, "ωB97M-V against r²SCAN+rVV10": {"on_each_member's_sign": {"agree": 2, "disagree": 0, "too_close_to_tell": 1}, "on_each_pair's_order": {"agree": 3, "disagree": 0}, "mean_difference": -0.00667, "mean_absolute_difference_as_percent_of_the_mean_size": 4.1, "mean_absolute_difference_in_changes_between_members_as_percent_of_their_mean_size": 2.1}, "RPBE against r²SCAN+rVV10": {"on_each_member's_sign": {"agree": 2, "disagree": 0, "too_close_to_tell": 1}, "on_each_pair's_order": {"agree": 3, "disagree": 0}, "mean_difference": 0.123, "mean_absolute_difference_as_percent_of_the_mean_size": 75.5, "mean_absolute_difference_in_changes_between_members_as_percent_of_their_mean_size": 18.8}}}]}